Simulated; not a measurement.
{"formula": "Ni2AuZn4", "space_group": "I4/mmm", "property": "plasma frequency and Fermi velocity", "method": {"name": "r²SCAN", "program": "The DFT code and BoltzTraP2 26.3.1", "known_error": "In our tests on 28 metals, its plasma frequencies missed the measured ones by 13% in the median and were mostly too high, most of all in the magnets Fe and FeSn, at 1.7 and 2.6 times the measured."}, "notes": ["BoltzTraP2 interpolated the bands from 10206 irreducible k-points. The sums over the Fermi surface are at 300 K, without spin–orbit coupling. The plasma frequency is Drude's, unscreened. All electrons are taken to have one mean free path λ, which isn't calculated. Correlations that make electrons heavier are left out."], "structure": {"cell": {"a": 6.046, "c": 5.474}, "sites": [["Ni", "4c", 0, 0.5, 0], ["Au", "2a", 0, 0, 0], ["Zn", "8f", 0.25, 0.25, 0.25]], "relaxed_in": "r²SCAN", "starting_structure": "a calculated one from the Alexandria database"}, "values": {"plasma_frequency_eV": 5.61, "rms_fermi_velocity_1e5_m_per_s": 6.92, "resistivity_times_mean_free_path_1e-16_ohm_m2": 11.5, "lowest_plasma_frequency_eV": 4.18, "highest_plasma_frequency_eV": 6.2, "resistivity_times_mean_free_path_along_best_axis_1e-16_ohm_m2": 9.69, "resistivity_times_mean_free_path_along_worst_axis_1e-16_ohm_m2": 18.4}, "ground_state": {"method": "r²SCAN", "program": "dft", "energy_above_hull_meV_per_atom": 107, "magnetic_order": "none"}, "notes_on_the_results": {"notes": ["The plasma frequency is 6.20 eV in the ab plane and 4.18 along c, with a root mean square of 5.61. On their own k-mesh, these sums have 0.36 states per eV and atom at the Fermi level.", "The resistivity times λ is 9.69 × 10⁻¹⁶ Ω m² in the ab plane and 18.4 along c, with a harmonic mean of 11.5."]}, "run_times": {"this_property": ["r²SCAN single point with band energies, 2 runs (7 atoms, 8×8×8 k-mesh): 16 s (bands at 75 k-points) and 26 s (bands at 196 k-points) on 4 vCPUs (Intel Xeon).", "r²SCAN single point with band energies, 14 runs (7 atoms, 8×8×8 k-mesh): from 9 s (bands at 320 k-points) to 35 s (bands at 2,041 k-points) on 16 vCPUs, summing to 4.4 min.", "BoltzTraP2, band interpolation and Boltzmann transport, 4 runs (7 atoms, 4 bands): from 8 s (196 irreducible k-points) to 15 s (1,269 irreducible k-points) on 4 vCPUs (AMD EPYC), summing to 42 s.", "BoltzTraP2, band interpolation and Boltzmann transport, 2 runs (7 atoms, 4 bands): 63 s (3,610 irreducible k-points) and 8.3 min (10,206 irreducible k-points) on 32 vCPUs (AMD EPYC).", "Together these used 6.3 vCPU-hours."]}}